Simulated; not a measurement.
{"film": "amorphous InGaZnO₄", "defect": "one added H", "series": "Added H atoms in amorphous InGaZnO₄, from site to site", "method": "Plane-wave PAW DFT in our DFT code, at the one k-point (¼, ¼, ¼) and at the film's own fixed lattice. r²SCAN found the structures, with the middle of a smooth cutoff at 330 eV in the searches and then at 540 eV. HSE06, DD-PBE0 and HISS are single points at those structures, at 510 eV. DD-PBE0 has 1/ε∞ = 0.276 of exact exchange, by the film's calculated ε∞, and HISS is a double range-separated hybrid. An even number of electrons was relaxed without spin, and then tested for a lower magnetic state in r²SCAN, but in the hybrids only at saddles with a narrow gap. \"HSE06, relaxed\" is no single point, but has each structure converged again in HSE06. At each charge DFT relaxed starting structures about the site, and for a full shell that stayed there a learned potential proposed more. The lowest form at the site was taken, which needn't be the lowest in the cell. Where hops were searched, it then settled, step by step, into any lower minimum that it reaches with its electrons kept, either over less than 0.2 eV or, if that minimum is no hop away, by a way no higher than its lowest hop. Values are for the settled form unless they say otherwise. H was searched throughout one sphere, of radius 3.5 Å about an O, so its forms lie at different places. At +1 it's a hydroxyl. At −1 it was searched as H⁻ on metal, and separately as a hydroxyl beside two electrons that metals trap within 4.2 Å of the H, and a level takes the lower of those in each method unless it says otherwise. That second search mostly began by drawing two metals together as the O between them made way. It had no learned potential, hops or settling, so how fast its form arises is unknown, and charge 0 wasn't started from it. A hop moves an O or H by over 1.5 Å to another site, or changes what an H is bonded to. It keeps any trapped electrons at every minimum and saddle on its way, and in r²SCAN has a barrier back of at least 0.15 eV. Its barrier is r²SCAN's highest saddle over the start, with no zero-point energy or correction for images. Where it has several, those within 0.1 eV of that one were tested too, and some lower ones, as where its prefactor is large. Its rate adds the waiting time over any of them that lengthens the wait by a quarter or more in some method. An untested one may still be the slowest. A rate is along that one way, and counts no time in any minimum but the start. A hop's end may fall further. A single hop may be undone, so these aren't the activation energies of diffusion. Climbing-image nudged elastic bands (NEBs) ran towards the likeliest neighbouring minima. A saddle was sought at each hump, and any that converged was relaxed down both sides, until saddles, or NEBs with no hump, joined the two ends, or a few rounds had run. The lowest hops found are given, with each sort of end in turn. Rates are from harmonic transition-state theory with quantum modes and no thermal expansion, times Skodje and Truhlar's tunnelling factor for a parabolic barrier. A prefactor is one saddle's rate divided by exp(−barrier/kT), so it includes the zero-point energy, which the barrier leaves out. Every method's rate has r²SCAN's prefactor, in which any other mode within 15 cm⁻¹ of zero counts as 15. The modes are the whole cell's, at the lower cutoff. Structures and charges are r²SCAN's. In, Ga and Zn count as bonded to O within 2.65, 2.35 and 2.5 Å, and to H within 2.45, 2.2 and 2.25. A bond to O is broken or made if it passes that by 0.15 Å on both sides. Coordinates are in Å from the O, the vacant site, the H or the middle of two H.", "film's_making": "The film is modelled by 8 cubic, periodic and stoichiometric cells of 168 atoms, with no surface and no hydrogen of their own. A learned potential cooled each from a melt, at 10 K/ps from 1,900 to 700 K, at no pressure. r²SCAN relaxed the cells to zero pressure, though a cube keeps a shear stress of about 1 GPa, and aged them: it put a vacancy (neutral, and +2) or a proton at each O, or a hydride beside each metal atom, relaxed, undid that and relaxed again, and kept any form that was over 0.04 eV lower with no O–O or metal–metal bond. A wider search can still find lower ones. A sputtered or ALD film isn't made so, and its structure may differ.", "known_errors": "At 34 sites r²SCAN's search was repeated with twice the effort and another seed. Of their 50 lowest barriers, 37 stayed within 0.05 eV. The rest moved by a median of 24%, and three several-fold, mostly as the defect began in another form. At the full cutoff and with opposite finite differences, 12 hops' r²SCAN prefactors moved by 0.08 of a decade (root mean square; 20%), but the harmonic approximation itself wasn't tested. Converged again in cells eight times as large, in r²SCAN at the lower cutoff, 61 barriers moved by 0.10 eV (root mean square; 12% of their mean), and most where the defect rearranges the film widely. Nine more had saddles whose filled level lay over r²SCAN's conduction edge or within 0.3 eV of it, and at least four of those ionised. Even with their electrons kept at the defect, the nine fell by 25% on average (17% in HSE06 at those structures), and two by over 75%. At the same structures, 31 r²SCAN barriers differed in VASP by 0.05 eV (root mean square; 6%). Against the RPA at the same structures, 36 barriers of defects with H were on average 12% lower in r²SCAN, and 7 to 8% in HSE06 and DD-PBE0, while HISS's scattered by 12%. For 24 of bare vacancies, the root mean square difference was 5% in HSE06 and DD-PBE0, 10% in r²SCAN and 14% in HISS. ", "lab_check": "We found no measurement of single hops in a film, or of H⁻'s, so only H⁺'s long-range diffusion was tested. For H⁺ in crystalline In₂O₃, HSE06's diffusivity at 450 °C was 6 times the measured one, within our bar of 30 times, but its activation energy was 44% (0.21 eV) too high, which misses our bar of 25%. In amorphous InGaZnO₄, HSE06's diffusivity (a geometric mean of eight cells) was off from four measured ones by a factor of 12 (from the logarithms' root mean square), within the bar of 30, being about 12 times too low at 100 °C and 19 times too high at 400. Its activation energy was 54% (0.44 eV) over the slope through those four, which misses the bar of 25%, and the other methods' were 46 to 68% over. The search was widened after the first comparison, in which HSE06 had a factor of 14 and 61%. The four are from one study, by way of a later paper's figure, of films rich in H whose ratio we took to be 1:1:1, and don't lie on one line: deuterium's slope up to 200 °C is 0.89 eV, and H's from 300 °C is 1.29. In crystalline ZnO, where we set no bar as measured slopes disagree, HSE06's diffusivity at 300 °C was about 85 times two measured ones, which traps may lower. Models of films' anneals and transistors' drift that were built on like calculations have missed their tests against measurements.", "cell": {"atoms": "In24 Ga24 Zn24 O96", "side_Å": 12.85, "film's_density_g/cm³": 5.84}, "site": "cell 7, site 114, an O that was chosen at random, apart from its cell's others", "charges": [{"charge": "+1", "start": {"hydrogen_is": "a hydroxyl", "hydrogen": [{"nearest_O_Å": 0.969, "next_O_Å": 2.42, "between_those_O_Å": 2.84, "nearest_O's_metals": "Ga at 2.11 Å (5 O), Zn at 2.11 Å (6 O), In at 2.19 Å (5 O)", "Bader_charge_e": 0.59}]}, "search": "18 relaxations at neighbouring places, 45 NEBs and 56 saddles", "hops": [{"hop": "the proton moves to another O", "saddles_on_the_way": 3, "at_the_highest": "H turns on its O", "H_moves_Å": [2.96], "film's_change": {"furthest_move": "O by 1.05 Å", "move_over_0.5_Å": "2 O", "bonds_broken": "1 In–O, 1 Ga–O and 1 Zn–O", "bonds_made": "1 In–O and 1 Ga–O"}, "saddle": {"its_unstable_mode_moves_most": "H", "hydrogen": [{"nearest_O_Å": 0.966, "next_O_Å": 1.92, "between_those_O_Å": 2.85, "nearest_O's_metals": "Zn at 2.01 Å (5 O), In at 2.16 Å (5 O)", "Bader_charge_e": 0.53}], "atoms_within_3.5_Å_of_the_moving_H_xyz": "H 0.00 0.00 0.00; O 0.79 -0.50 -0.25; O -1.78 0.48 0.53; Ga -1.63 0.33 -1.33; In 1.03 -0.86 1.87; Zn 1.53 0.62 -1.75; O -0.42 1.70 -1.67; Ga -1.03 1.72 1.73; O 0.79 1.49 2.17; Zn 0.49 2.88 -0.31; O -1.94 -1.46 -1.76; O 2.24 1.99 -0.25; O 0.43 -2.84 1.50; O -0.41 -0.63 3.32; O 0.08 -0.62 -3.41", "imaginary_wavenumber_cm⁻¹": 215}, "end": {"hydrogen_is": "a hydroxyl", "hydrogen": [{"nearest_O_Å": 0.995, "next_O_Å": 1.78, "between_those_O_Å": 2.77, "nearest_O's_metals": "Zn at 2.17 Å (4 O), In at 2.24 Å (6 O), In at 2.26 Å (7 O)", "Bader_charge_e": 0.59}]}, "end_over_the_start_eV": {"r²SCAN": 0.9, "HSE06": 0.9, "DD-PBE0": 0.89, "HISS": 0.86, "HSE06, relaxed": 0.9}, "barrier_eV": {"r²SCAN": 1.05, "HSE06": 1.07, "DD-PBE0": 1.07, "HISS": 1.06, "HSE06, relaxed": 1.08}, "barrier's_range_across_methods": {"eV": 0.03, "percent_of_their_mean": 2}, "zero-point_change_eV": 0.0, "other_saddles_that_slow_it": [{"over_r²SCAN's_highest_eV": {"r²SCAN": -0.02, "HSE06": -0.03, "DD-PBE0": -0.02, "HISS": 0.0}, "imaginary_wavenumber_cm⁻¹": 884, "zero-point_change_eV": -0.09, "prefactor_THz": {"100 °C": 11.0, "250 °C": 4.1, "400 °C": 2.3}}], "rates": {"100 °C": {"prefactor_THz": 1.8, "log10_of_the_rate_per_second": {"r²SCAN": -2.0, "HSE06": -2.3, "DD-PBE0": -2.3, "HISS": -2.2, "HSE06, relaxed": -2.3}, "range_in_decades": 0.3, "H's_rate_over_D's": 1.4}, "250 °C": {"prefactor_THz": 2.0, "log10_of_the_rate_per_second": {"r²SCAN": 2.0, "HSE06": 1.8, "DD-PBE0": 1.8, "HISS": 1.9, "HSE06, relaxed": 1.8}, "range_in_decades": 0.2, "H's_rate_over_D's": 1.6}, "400 °C": {"prefactor_THz": 2.0, "log10_of_the_rate_per_second": {"r²SCAN": 4.2, "HSE06": 4.1, "DD-PBE0": 4.1, "HISS": 4.1, "HSE06, relaxed": 4.0}, "range_in_decades": 0.2, "H's_rate_over_D's": 1.6}}, "notes": ["Its rates, and H's over D's (in r²SCAN), count the other saddle given too, while the barrier and the prefactor beside them are those of r²SCAN's highest alone. A height over it is from single points at both saddles, as the search left them, with spin tested only at a narrow gap. Relaxed HSE06 takes HSE06's."]}, {"hop": "the proton moves to another O", "saddles_on_the_way": 2, "H_moves_Å": [1.85], "film's_change": {"furthest_move": "Ga by 0.78 Å", "move_over_0.5_Å": "1 Ga and 3 O", "bonds_broken": "1 In–O, 1 Ga–O and 1 Zn–O", "bonds_made": "2 In–O and 1 Ga–O"}, "saddle": {"its_unstable_mode_moves_most": "H", "hydrogen": [{"nearest_O_Å": 1.251, "next_O_Å": 1.3, "between_those_O_Å": 2.55, "nearest_O's_metals": "Zn at 1.92 Å (3 O), In at 2.27 Å (6 O), In at 2.30 Å (6 O)", "Bader_charge_e": 0.62}], "atoms_within_3.5_Å_of_the_moving_H_xyz": "H 0.00 0.00 0.00; O 0.18 -0.97 -0.77; O -0.11 1.10 0.69; O -0.57 1.12 -2.21; O -2.60 0.45 -0.51; Zn 1.01 2.50 -0.25; Zn -1.33 -2.00 -1.33; In 1.29 0.17 -2.42; Ga -1.84 2.06 0.29; O -0.17 -0.91 2.81; Zn 1.10 -1.97 1.97; O 2.54 1.41 -1.00; O 2.66 -1.31 0.95; In 0.24 1.14 2.92; In 1.87 -2.49 -0.74; Ga -2.30 0.49 -2.39; Ga 3.47 0.02 -0.12", "imaginary_wavenumber_cm⁻¹": 1313}, "end": {"hydrogen_is": "a hydroxyl", "hydrogen": [{"nearest_O_Å": 0.972, "next_O_Å": 2.47, "between_those_O_Å": 2.65, "nearest_O's_metals": "Zn at 2.03 Å (5 O), In at 2.23 Å (6 O), In at 2.28 Å (6 O)", "Bader_charge_e": 0.61}]}, "end_over_the_start_eV": {"r²SCAN": 0.27, "HSE06": 0.34, "DD-PBE0": 0.36, "HISS": 0.41, "HSE06, relaxed": 0.34}, "barrier_eV": {"r²SCAN": 1.06, "HSE06": 1.19, "DD-PBE0": 1.23, "HISS": 1.38, "HSE06, relaxed": 1.19}, "barrier's_range_across_methods": {"eV": 0.32, "percent_of_their_mean": 27}, "zero-point_change_eV": -0.13, "rates": {"100 °C": {"prefactor_THz": 780.0, "log10_of_the_rate_per_second": {"r²SCAN": 0.6, "HSE06": -1.1, "DD-PBE0": -1.7, "HISS": -3.8, "HSE06, relaxed": -1.2}, "range_in_decades": 4.4, "H's_rate_over_D's": 9.2}, "250 °C": {"prefactor_THz": 110.0, "log10_of_the_rate_per_second": {"r²SCAN": 3.9, "HSE06": 2.6, "DD-PBE0": 2.2, "HISS": 0.7, "HSE06, relaxed": 2.5}, "range_in_decades": 3.1, "H's_rate_over_D's": 3.9}, "400 °C": {"prefactor_THz": 47.0, "log10_of_the_rate_per_second": {"r²SCAN": 5.7, "HSE06": 4.8, "DD-PBE0": 4.5, "HISS": 3.3, "HSE06, relaxed": 4.7}, "range_in_decades": 2.4, "H's_rate_over_D's": 2.8}}}, {"hop": "the proton moves to another O", "saddles_on_the_way": 3, "at_the_highest": "a rearrangement on the way", "H_moves_Å": [1.7], "film's_change": {"furthest_move": "Ga by 1.86 Å", "move_over_0.5_Å": "1 Ga and 3 O", "bonds_broken": "1 In–O and 3 Ga–O", "bonds_made": "1 In–O and 2 Ga–O"}, "saddle": {"its_unstable_mode_moves_most": "Ga", "hydrogen": [{"nearest_O_Å": 0.99, "next_O_Å": 1.82, "between_those_O_Å": 2.81, "nearest_O's_metals": "Zn at 2.04 Å (6 O), In at 2.24 Å (5 O)", "Bader_charge_e": 0.6}], "moving_O's_metals": "Zn at 2.02 Å (5 O), In at 2.11 Å (5 O), In at 2.15 Å (6 O)", "atoms_within_3.5_Å_of_the_moving_O_xyz": "O 0.00 0.00 0.00; Zn 1.56 -1.22 0.41; In -2.07 0.05 0.43; In -0.29 -0.79 -1.98; Ga 1.68 1.42 1.78; O 0.64 -2.27 1.82; O 2.00 -1.56 -1.60; O -2.42 -0.07 -1.78; O 2.80 0.15 1.26; O -0.62 -2.76 -1.23; O -2.00 -0.28 2.55; O -2.66 1.97 0.38; O 0.26 1.96 2.69; O 0.95 0.38 -3.21", "imaginary_wavenumber_cm⁻¹": 130}, "end": {"hydrogen_is": "a hydroxyl", "hydrogen": [{"nearest_O_Å": 1.009, "next_O_Å": 1.66, "between_those_O_Å": 2.66, "nearest_O's_metals": "Ga at 1.98 Å (5 O), Zn at 2.14 Å (4 O), In at 2.35 Å (6 O)", "Bader_charge_e": 0.61}]}, "end_over_the_start_eV": {"r²SCAN": 0.7, "HSE06": 0.71, "DD-PBE0": 0.7, "HISS": 0.71, "HSE06, relaxed": 0.71}, "barrier_eV": {"r²SCAN": 1.17, "HSE06": 1.23, "DD-PBE0": 1.24, "HISS": 1.28, "HSE06, relaxed": 1.23}, "barrier's_range_across_methods": {"eV": 0.11, "percent_of_their_mean": 9}, "zero-point_change_eV": 0.0, "rates": {"100 °C": {"prefactor_THz": 1.5, "log10_of_the_rate_per_second": {"r²SCAN": -3.7, "HSE06": -4.4, "DD-PBE0": -4.5, "HISS": -5.1, "HSE06, relaxed": -4.5}, "range_in_decades": 1.4, "H's_rate_over_D's": 1.1}, "250 °C": {"prefactor_THz": 1.6, "log10_of_the_rate_per_second": {"r²SCAN": 0.9, "HSE06": 0.4, "DD-PBE0": 0.3, "HISS": -0.1, "HSE06, relaxed": 0.3}, "range_in_decades": 1.0, "H's_rate_over_D's": 1.1}, "400 °C": {"prefactor_THz": 1.5, "log10_of_the_rate_per_second": {"r²SCAN": 3.4, "HSE06": 3.0, "DD-PBE0": 2.9, "HISS": 2.6, "HSE06, relaxed": 3.0}, "range_in_decades": 0.8, "H's_rate_over_D's": 1.1}}}]}, {"charge": "−1", "start": {"hydrogen_is": "H on metal", "hydrogen": [{"nearest_O_Å": 2.429, "its_metals": "Ga at 1.59 Å (4 O), Zn at 1.83 Å (4 O)", "Bader_charge_e": -0.42}]}, "search": "22 relaxations at neighbouring places, 12 NEBs and 15 saddles", "ionising": "It can give electrons to the conduction band, as it becomes a hydroxyl. In r²SCAN the lowest such way found has its top 1.13 eV over the start. That is only an upper bound, and has no rate, since the band lies well over its true edge at this k-point.", "hops": [{"hop": "H moves among the metals", "saddles_on_the_way": 1, "H_moves_Å": [2.03], "film's_change": {"furthest_move": "O by 1.57 Å", "move_over_0.5_Å": "4 O", "bonds_broken": "1 Zn–O", "bonds_made": "1 Zn–O"}, "saddle": {"its_unstable_mode_moves_most": "O", "hydrogen": [{"nearest_O_Å": 2.331, "its_metals": "Ga at 1.67 Å (4 O), Zn at 1.73 Å (4 O)", "Bader_charge_e": -0.44}], "moving_O's_metals": "Ga at 1.84 Å (4 O), In at 2.03 Å (6 O), In at 2.08 Å (6 O)", "atoms_within_3.5_Å_of_the_moving_O_xyz": "O 0.00 0.00 0.00; Ga -1.47 0.97 0.52; In 1.31 -1.53 0.29; In 0.93 1.22 -1.42; H -2.25 -0.50 0.34; O -0.91 2.29 -0.74; O 2.56 0.01 -0.83; Zn -2.09 -1.46 -1.09; O 2.09 -0.34 2.05; O 0.03 -2.79 -1.02; O 0.07 -2.55 1.75; Zn 0.40 -0.91 2.96; O -0.92 2.32 1.89; O 2.03 2.46 0.10; Ga 2.89 1.02 0.95; O 0.27 0.50 -3.36", "imaginary_wavenumber_cm⁻¹": 111}, "end": {"hydrogen_is": "H on metal", "hydrogen": [{"nearest_O_Å": 2.389, "its_metals": "Zn at 1.64 Å (3 O), Ga at 1.68 Å (4 O)", "Bader_charge_e": -0.45}]}, "end_over_the_start_eV": {"r²SCAN": 0.77, "HSE06": 0.78, "DD-PBE0": 0.78, "HISS": 0.8, "HSE06, relaxed": 0.78}, "barrier_eV": {"r²SCAN": 0.95, "HSE06": 0.91, "DD-PBE0": 0.91, "HISS": 0.9, "HSE06, relaxed": 0.91}, "barrier's_range_across_methods": {"eV": 0.05, "percent_of_their_mean": 5}, "zero-point_change_eV": 0.0, "rates": {"100 °C": {"prefactor_THz": 23.0, "log10_of_the_rate_per_second": {"r²SCAN": 0.5, "HSE06": 1.1, "DD-PBE0": 1.1, "HISS": 1.2, "HSE06, relaxed": 1.0}, "range_in_decades": 0.7, "H's_rate_over_D's": 1.1}, "250 °C": {"prefactor_THz": 25.0, "log10_of_the_rate_per_second": {"r²SCAN": 4.2, "HSE06": 4.6, "DD-PBE0": 4.7, "HISS": 4.7, "HSE06, relaxed": 4.6}, "range_in_decades": 0.5, "H's_rate_over_D's": 1.0}, "400 °C": {"prefactor_THz": 25.0, "log10_of_the_rate_per_second": {"r²SCAN": 6.3, "HSE06": 6.6, "DD-PBE0": 6.6, "HISS": 6.7, "HSE06, relaxed": 6.6}, "range_in_decades": 0.4, "H's_rate_over_D's": 1.0}}}, {"hop": "from H on metal to a hydroxyl", "saddles_on_the_way": 1, "H_moves_Å": [2.01], "film's_change": {"furthest_move": "O by 0.44 Å", "bonds_broken": "1 Ga–O"}, "saddle": {"its_unstable_mode_moves_most": "H", "hydrogen": [{"nearest_O_Å": 1.403, "next_O_Å": 2.43, "between_those_O_Å": 3.02, "nearest_O's_metals": "Zn at 2.04 Å (6 O), Ga at 2.08 Å (5 O), In at 2.13 Å (5 O)", "its_metals": "Ga at 1.64 Å (3 O)", "Bader_charge_e": -0.01}], "atoms_within_3.5_Å_of_the_moving_H_xyz": "H 0.00 0.00 0.00; O -0.19 1.35 0.35; Ga -0.75 -0.50 -1.37; O -0.24 -1.08 2.16; Zn 0.86 -2.07 0.99; In 0.20 1.00 2.42; Zn 0.91 2.24 -1.12; O -2.47 0.22 -1.07; O -0.25 1.02 -2.50; Ga -2.00 1.99 -0.43; O 2.50 -1.60 0.00; O -0.01 -1.65 -2.63; O 2.56 1.19 -1.87; O -2.66 -2.19 0.62", "imaginary_wavenumber_cm⁻¹": 1279}, "end": {"hydrogen_is": "a hydroxyl", "hydrogen": [{"nearest_O_Å": 0.987, "next_O_Å": 2.31, "between_those_O_Å": 2.87, "nearest_O's_metals": "Zn at 2.08 Å (6 O), In at 2.19 Å (5 O)", "Bader_charge_e": 0.48}], "trapped_electrons": {"of_the_highest_filled_level": "Ga with 3 O has 21% (and gains 0.71 e), Zn with 4 O has 5% (and gains 0.08 e)", "closest_of_those_metals": "Ga–Zn at 3.16 Å, against 3.61 in the perfect film"}}, "end_over_the_start_eV": {"r²SCAN": 0.81, "HSE06": 0.91, "DD-PBE0": 0.99, "HISS": 1.24, "HSE06, relaxed": 0.83}, "barrier_eV": {"r²SCAN": 1.38, "HSE06": 1.48, "DD-PBE0": 1.53, "HISS": 1.7, "HSE06, relaxed": 1.48}, "barrier's_range_across_methods": {"eV": 0.32, "percent_of_their_mean": 21}, "zero-point_change_eV": -0.09, "rates": {"100 °C": {"prefactor_THz": 790.0, "log10_of_the_rate_per_second": {"HSE06": -5.1, "DD-PBE0": -5.8, "HISS": -8.0, "HSE06, relaxed": -5.1}, "range_in_decades": 3.0, "H's_rate_over_D's": 4.1}, "250 °C": {"prefactor_THz": 240.0, "log10_of_the_rate_per_second": {"HSE06": 0.1, "DD-PBE0": -0.4, "HISS": -2.0, "HSE06, relaxed": 0.1}, "range_in_decades": 2.1, "H's_rate_over_D's": 2.3}, "400 °C": {"prefactor_THz": 150.0, "log10_of_the_rate_per_second": {"HSE06": 3.1, "DD-PBE0": 2.7, "HISS": 1.5, "HSE06, relaxed": 3.1}, "range_in_decades": 1.6, "H's_rate_over_D's": 1.9}}, "notes": ["At the saddle, in r²SCAN, the highest filled level lies over the conduction edge or within 0.3 eV of it, so in a larger cell the band may take its electrons.", "At the end, in r²SCAN, HSE06 and HISS, the highest filled level lies over the conduction edge or within 0.3 eV of it, so in a larger cell the band may take its electrons."]}]}], "note_on_the_runs": "A run of rough relaxations has up to four, with the time of all and the steps of the longest.", "run_times": ["rough r²SCAN relaxations of a search, in our DFT code, 11 runs (169 atoms): 142 to 479 s each on 8 vCPUs (AMD EPYC).", "rough r²SCAN bands, with their saddles and descents, in our DFT code, 57 runs (169 atoms): 151 to 2,526 s each on 8 vCPUs (AMD EPYC).", "r²SCAN saddle search and single point, in our DFT code, 6 runs (169 atoms): 217 to 1,083 s each on 8 vCPUs (AMD EPYC).", "single points in HSE06, DD-PBE0, HISS, with the search for lower states, in our DFT code, 10 runs (169 atoms): 37 to 107 s each on one H200.", "HSE06 saddle search and single point, in our DFT code, 5 runs (169 atoms): 29 to 35 s each on one H200.", "r²SCAN relaxation and single point, in our DFT code, 5 runs (169 atoms): 185 to 360 s each on 8 vCPUs (AMD EPYC).", "HSE06 relaxation and single point, in our DFT code, 5 runs (169 atoms): 20 to 31 s each on one H200.", "the whole cell's rough r²SCAN force constants, by finite differences, in our DFT code, 7 runs (169 atoms): 161 to 397 s each on one H200.", "the whole cell's rough r²SCAN force constants, by finite differences, in our DFT code (169 atoms): 173 s on one H100.", "single points in r²SCAN, HSE06, DD-PBE0, HISS, with the search for lower states, in our DFT code, 2 runs (169 atoms): 45 to 56 s each on one H100."]}